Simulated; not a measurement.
{"material": "amorphous Si₆₇Ti₁₅Al₁₀P₈ oxide", "family": "silicate glasses and oxynitrides", "design": {"base": "Si", "second": "Al", "second_percent": 10, "third": "Ti", "third_percent": 15, "fourth": "P", "fourth_percent": 8, "nitrogen": 0}, "nominal_atomic_percent": {"Al": 3.34, "O": 66.56, "P": 2.68, "Si": 22.41, "Ti": 5.02}, "method": "One cell of this glass, which learned potentials quenched from the melt and DFT then relaxed. One cell's values scatter about the glass's. Springs kept the hot anions from pairing. So fast a quench leaves more disorder than a real glass has, and the composition may really crystallise or unmix. VASP then calculated the cells in r²SCAN+rVV10 at one k-point, without spin. A cell counts as relaxed if no force is over 0.15 eV/Å. A learned potential proposes how the ions follow a strain or a field, and directions in which it slides are pinned. That can leave one cell's modulus a fifth too high. The moduli are Voigt's averages, an upper bound. Neighbours are counted within 1.32 times the cation's usual distance to its three nearest anions, and their means are over the cations. The mean bond length averages each kind of bond's median. The formation energy is from the elements' crystals and molecules, whose runs had their own cutoff and k-meshes, with no correction. The electrons' responses are plain r²SCAN's. The spectrum is of independent electrons on a finer mesh, with the empty bands raised by HSE06's shift. Tauc's line is fitted where α is 30,000 to 100,000 per cm, and no gap is given where it ends well below the cells' lowest transitions. The index is at 633 nm, from ε∞ in a finite field, with that spectrum's dispersion.", "check_against_measurements": {"summary": "Against measurements on dense films and bulk glasses of oxides and oxynitrides, this method's mean error, and its root-mean-square error in a change, were: density 1% low and 5% (45 cases); Young's modulus 18% low and 21% (29 cases); index 1% high and 3% (34 cases); dielectric constant κ 3% low and 37% (76 cases); Tauc gap 13% low and 23% (31 cases, and 1 with no value). Over amorphous materials of all sorts, they were 1% high and 2% for 50 bond lengths, and 1% high and 13% for 53 coordination numbers. No formation energy or thermal conductivity was compared.", "properties": {"density": {"bar": "met", "least_change_taken_as_resolved": "12%"}, "Young's modulus": {"bar": "missed, with an error in a change of 21% (23% among films), against a bar of 11% and 64% for predicting no change", "least_change_taken_as_resolved": "26%"}, "refractive index": {"bar": "missed, with an error in a change of 4.1% among films, against a bar of 3.5% and 19% for predicting no change", "least_change_taken_as_resolved": "7%"}, "dielectric constant κ": {"bar": "missed, with an error in a change of 37% (45% among films), against a bar of 15% and 90% for predicting no change", "least_change_taken_as_resolved": "57%"}, "Tauc gap": {"bar": "missed, with an error in a change of 23%, against a bar of 9% and 39% for predicting no change", "least_change_taken_as_resolved": "26%"}, "mean bond length": {"bar": "missed, with an error in a change of 2.7% among films, against a bar of 2% and 22% for predicting no change", "least_change_taken_as_resolved": "4%"}, "mean coordination number": {"bar": "missed, with an error in a change of 13% (15% among films), against a bar of 10% and 69% for predicting no change", "least_change_taken_as_resolved": "17%"}}}, "atoms_in_the_cell": {"Al": 4, "O": 67, "P": 2, "Si": 23, "Ti": 5}, "density_g_per_cm3": 2.396, "youngs_modulus_gpa": 67.618, "mean_coordination": 4.088, "mean_bond_length_angstrom": 1.665, "formation_energy_ev_per_atom": -2.989, "bulk_modulus_gpa": 46.513, "shear_modulus_gpa": 26.882, "failures": [], "structure_from_the_learned_potential": {"cubic_cell_side_angstrom": 11.35, "positions_angstrom": {"Al": [[3.499, 6.902, 10.641], [10.489, 0.67, 4.117], [4.621, 6.767, 3.159], [4.018, 3.549, 10.587]], "O": [[4.539, 9.349, 7.026], [8.632, 10.669, 10.249], [9.443, 1.529, 9.252], [5.326, 5.917, 1.751], [11.065, 1.643, 2.811], [8.524, 8.079, 10.507], [2.051, 9.568, 3.341], [10.538, 3.778, 8.488], [5.12, 6.183, 4.702], [3.165, 0.508, 0.053], [5.112, 7.052, 8.402], [6.219, 1.758, 2.074], [8.364, 2.8, 7.243], [0.464, 10.972, 4.72], [9.817, 6.425, 0.688], [6.821, 5.607, 11.039], [1.028, 11.174, 1.35], [8.274, 3.805, 9.729], [10.385, 0.835, 0.253], [2.879, 9.364, 0.82], [1.326, 4.961, 7.782], [3.988, 2.116, 9.609], [2.735, 7.962, 5.748], [3.868, 4.897, 7.231], [0.624, 7.389, 4.231], [2.302, 3.434, 3.052], [5.14, 7.453, 11.173], [8.012, 1.657, 0.125], [2.4, 0.751, 3.649], [2.001, 9.695, 7.667], [2.35, 3.057, 6.035], [5.988, 4.51, 8.748], [5.553, 10.857, 4.143], [0.763, 4.867, 1.582], [7.297, 1.726, 4.993], [4.621, 2.281, 4.386], [9.282, 8.928, 8.255], [9.346, 8.947, 1.54], [4.327, 10.641, 9.339], [7.644, 6.294, 3.938], [6.444, 8.433, 5.174], [7.289, 7.377, 1.248], [7.407, 6.045, 6.28], [10.963, 8.26, 6.451], [2.846, 10.596, 5.449], [9.389, 11.001, 3.293], [9.599, 8.535, 4.156], [6.756, 9.308, 8.957], [1.062, 2.411, 0.781], [1.439, 10.288, 10.202], [2.856, 6.852, 3.246], [0.441, 5.514, 10.177], [3.17, 3.853, 0.662], [5.7, 0.659, 11.015], [3.048, 8.189, 9.506], [0.422, 7.947, 1.442], [3.88, 5.262, 9.869], [2.085, 5.479, 5.35], [9.963, 6.153, 5.269], [5.924, 3.254, 11.088], [9.889, 1.626, 5.417], [0.384, 8.248, 9.043], [4.969, 8.46, 3.004], [7.368, 9.483, 2.987], [8.642, 3.947, 4.934], [10.329, 6.348, 8.145], [2.353, 6.766, 0.552]], "P": [[1.885, 10.771, 4.228], [6.118, 6.61, 0.65]], "Si": [[3.026, 9.362, 6.478], [2.112, 10.677, 0.282], [11.33, 5.169, 8.67], [2.088, 6.925, 4.701], [2.389, 4.562, 6.638], [10.541, 7.951, 7.98], [9.163, 2.975, 8.624], [9.122, 0.799, 10.652], [6.472, 1.776, 0.5], [6.031, 9.324, 3.844], [10.581, 7.625, 5.012], [8.29, 9.293, 9.482], [0.151, 1.202, 1.354], [1.827, 3.636, 1.501], [8.582, 2.491, 5.652], [8.842, 7.695, 0.682], [6.822, 4.281, 10.1], [6.54, 6.811, 5.097], [1.732, 9.123, 9.144], [4.272, 0.637, 10.231], [8.497, 5.52, 5.111], [4.743, 5.511, 8.419], [8.968, 9.514, 3.019]], "Ti": [[2.055, 8.184, 1.917], [0.332, 6.229, 0.526], [5.004, 8.989, 8.713], [6.003, 1.251, 3.859], [2.846, 2.41, 4.379]]}}, "structure_relaxed_by_dft": {"cubic_cell_side_angstrom": 11.381, "positions_angstrom": {"Al": [[3.519, 6.919, 10.666], [10.52, 0.668, 4.127], [4.639, 6.795, 3.171], [4.024, 3.554, 10.603]], "O": [[4.562, 9.372, 7.04], [8.648, 10.7, 10.27], [9.474, 1.546, 9.301], [5.35, 5.947, 1.766], [11.107, 1.639, 2.826], [8.557, 8.109, 10.545], [2.045, 9.593, 3.348], [10.558, 3.803, 8.532], [5.143, 6.22, 4.717], [3.154, 0.513, 0.041], [5.102, 7.074, 8.429], [6.236, 1.781, 2.088], [8.397, 2.795, 7.27], [0.481, 11.018, 4.721], [9.864, 6.441, 0.685], [6.819, 5.612, 11.075], [1.021, 11.202, 1.345], [8.278, 3.818, 9.747], [10.389, 0.834, 0.28], [2.885, 9.398, 0.821], [1.31, 4.983, 7.775], [4.0, 2.117, 9.633], [2.742, 7.985, 5.76], [3.861, 4.907, 7.26], [0.628, 7.403, 4.25], [2.315, 3.434, 3.052], [5.159, 7.464, 11.213], [8.012, 1.648, 0.117], [2.429, 0.739, 3.649], [2.027, 9.717, 7.689], [2.348, 3.066, 6.039], [5.989, 4.528, 8.774], [5.571, 10.899, 4.142], [0.775, 4.884, 1.58], [7.304, 1.741, 5.006], [4.625, 2.301, 4.396], [9.313, 8.95, 8.289], [9.379, 8.949, 1.561], [4.34, 10.661, 9.375], [7.669, 6.314, 3.954], [6.468, 8.471, 5.183], [7.322, 7.378, 1.241], [7.437, 6.088, 6.303], [10.992, 8.274, 6.472], [2.847, 10.611, 5.453], [9.432, 11.014, 3.308], [9.626, 8.549, 4.174], [6.774, 9.316, 8.986], [1.055, 2.415, 0.787], [1.443, 10.305, 10.229], [2.873, 6.885, 3.256], [0.469, 5.544, 10.196], [3.172, 3.857, 0.646], [5.684, 0.662, 11.078], [3.061, 8.215, 9.542], [0.435, 7.966, 1.436], [3.887, 5.275, 9.898], [2.115, 5.498, 5.353], [9.99, 6.168, 5.284], [5.932, 3.26, 11.112], [9.9, 1.627, 5.415], [0.396, 8.267, 9.056], [4.993, 8.488, 3.012], [7.397, 9.506, 2.998], [8.652, 3.964, 4.976], [10.353, 6.37, 8.179], [2.377, 6.787, 0.557]], "P": [[1.897, 10.798, 4.228], [6.139, 6.623, 0.656]], "Si": [[3.045, 9.384, 6.492], [2.109, 10.707, 0.278], [11.363, 5.19, 8.693], [2.1, 6.947, 4.707], [2.387, 4.575, 6.645], [10.57, 7.973, 8.005], [9.188, 2.986, 8.658], [9.139, 0.797, 10.689], [6.476, 1.784, 0.505], [6.055, 9.362, 3.849], [10.614, 7.639, 5.029], [8.31, 9.316, 9.51], [0.145, 1.201, 1.359], [1.834, 3.64, 1.499], [8.597, 2.496, 5.674], [8.878, 7.708, 0.684], [6.828, 4.294, 10.125], [6.567, 6.847, 5.114], [1.744, 9.143, 9.166], [4.274, 0.635, 10.258], [8.519, 5.541, 5.134], [4.74, 5.529, 8.442], [8.999, 9.528, 3.034]], "Ti": [[2.073, 8.205, 1.91], [0.351, 6.249, 0.522], [5.016, 9.017, 8.736], [6.006, 1.269, 3.87], [2.847, 2.41, 4.388]]}}, "run_times": ["melt and quench on the learned potential PET-MAD-S 1.6 (with VASP's single points, to correct its pressure), 6 runs (99 to 101 atoms): 2,889 to 9,259 s each on 4 vCPUs (AMD EPYC, Intel Xeon).", "r²SCAN+rVV10 relaxation in VASP, 6 runs (99 to 101 atoms): 201 to 1,066 s each on 16 vCPUs (AMD EPYC, Intel Xeon).", "r²SCAN response to a field in VASP, 4 runs (99 to 101 atoms): 1,484 to 2,214 s each on 16 vCPUs (AMD EPYC).", "r²SCAN response to a field in VASP (again, by damped steps, as the Born charges had missed their sum rule), 3 runs (99 atoms): 1,552 to 1,980 s each on 16 vCPUs (AMD EPYC, Intel Xeon).", "r²SCAN+rVV10 force constants in VASP, 4 runs (99 to 101 atoms): 757 to 1,051 s each on 16 vCPUs (AMD EPYC, Intel Xeon).", "r²SCAN+rVV10 elastic constants in VASP, 6 runs (99 to 101 atoms): 971 to 1,372 s each on 16 vCPUs (AMD EPYC, Intel Xeon).", "HSE06 levels in VASP, 4 runs (99 to 101 atoms): 156 to 265 s each on 16 vCPUs (AMD EPYC, Intel Xeon).", "r²SCAN optical spectrum in VASP, 4 runs (99 to 101 atoms): 473 to 826 s each on 16 vCPUs (AMD EPYC, Intel Xeon)."]}